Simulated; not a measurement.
{"formula": "FePS3", "space_group": "C2/m", "property": "the gap in a hybrid made for molecules, with unscreened exchange at long range", "method": {"name": "a long-range corrected hybrid, starting from the crystal as relaxed in r²SCAN+rVV10", "program": "dft", "settings": {"hybrid": "CAM-B3LYP"}, "run_in": "CAM-B3LYP", "as_run": ["The DFT code calculated the crystal as relaxed in r²SCAN+rVV10, with no atom moved and in its magnetic order, in CAM-B3LYP, which has 19% exact exchange at short range and 65% at long range, with parameters fitted to molecules."], "in_general": "CAM-B3LYP (Yanai et al., 2004) and LC-ωPBE (Vydrov and Scuseria, 2006) lack a crystal's screening. Spin–orbit coupling and zero-point motion are left out. Allowing for those, in our tests CAM-B3LYP's gaps were 1 to 3 eV too wide in semiconductors and main-group oxides, and LC-ωPBE's 4 to 5, reaching 5 and 7 with partly filled d shells. CAM-B3LYP was within about 1 eV in alkali halides and alkaline-earth fluorides. The DFT code gives the levels and the moments. Our own scripts find the band edges, taking levels between the k-mesh's points from a like hybrid of shorter range."}, "notes": ["The DFT code calculated the crystal as relaxed in r²SCAN+rVV10, with no atom moved and in its magnetic order, in CAM-B3LYP, which has 19% exact exchange at short range and 65% at long range, with parameters fitted to molecules."], "values": {"band_gap_by_CAM-B3LYP_in_eV": 5.61}, "structure": {"cell": {"a": 5.864, "b": 10.304, "c": 6.692, "beta": 107.13}, "sites": [["Fe", "4g", 0, 0.1762, 0], ["P", "4i", 0.4473, 0, 0.8291], ["S", "4i", 0.2381, 0, 0.2394], ["S", "8j", 0.2467, 0.3336, 0.2481]], "relaxed_in": "r²SCAN+rVV10", "starting_structure": "a measured one from the Crystallography Open Database"}, "notes_on_the_results": {"notes": ["Band gap (CAM-B3LYP): 5.61 eV, indirect. The least direct gap is 5.65 eV. That is in the zone of the magnetic cell, which is twice as large as the crystal's primitive cell and folds its bands. r²SCAN+rVV10's own gap is 0.59 eV, and direct.", "Moments in CAM-B3LYP: Fe 3.52 (3.43 before) μB, with a net moment of 0.00 μB per formula unit."]}, "run_times": {"this_calculation": ["CAM-B3LYP single point (20 atoms, 18 k-points, spin-polarised): 14 min on 16 vCPUs (Intel Xeon).", "The DFT code, double-range-separated hybrid single point with band energies, 2 runs (20 atoms, 18 k-points, spin-polarised): 5.2 min (bands at 2 k-points) and 17 min (bands at 9 k-points) on 16 vCPUs.", "Together these used 9.8 vCPU-hours."]}}